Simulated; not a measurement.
{"formula": "NbVMo4", "space_group": "P4/mmm", "property": "plasma frequency and Fermi velocity", "method": {"name": "r²SCAN", "program": "The DFT code and BoltzTraP2 26.3.1", "known_error": "In our tests on 28 metals, its plasma frequencies missed the measured ones by 13% in the median and were mostly too high, most of all in the magnets Fe and FeSn, at 1.7 and 2.6 times the measured."}, "notes": ["BoltzTraP2 interpolated the bands from 216 irreducible k-points. The sums over the Fermi surface are at 300 K, without spin–orbit coupling. The plasma frequency is Drude's, unscreened. All electrons are taken to have one mean free path λ, which isn't calculated. Correlations that make electrons heavier are left out."], "values": {"plasma_frequency_eV": 6.43, "rms_fermi_velocity_1e5_m_per_s": 7.25, "resistivity_times_mean_free_path_1e-16_ohm_m2": 9.84, "lowest_plasma_frequency_eV": 5.56, "highest_plasma_frequency_eV": 6.82, "resistivity_times_mean_free_path_along_best_axis_1e-16_ohm_m2": 8.89, "resistivity_times_mean_free_path_along_worst_axis_1e-16_ohm_m2": 12.5}, "structure": {"cell": {"a": 3.144, "c": 9.446}, "sites": [["Nb", "1a", 0, 0, 0], ["V", "1d", 0.5, 0.5, 0.5], ["Mo", "2g", 0, 0, 0.3384], ["Mo", "2h", 0.5, 0.5, 0.1752]], "relaxed_in": "r²SCAN", "starting_structure": "a calculated one from the Alexandria database"}, "ground_state": {"method": "r²SCAN", "program": "dft", "energy_above_hull_meV_per_atom": 10, "magnetic_order": "none"}, "notes_on_the_results": {"notes": ["The plasma frequency is 6.82 eV in the ab plane and 5.56 along c, with a root mean square of 6.43. On their own k-mesh, these sums have 0.47 states per eV and atom at the Fermi level.", "The resistivity times λ is 8.89 × 10⁻¹⁶ Ω m² in the ab plane and 12.5 along c, with a harmonic mean of 9.84."]}, "run_times": {"this_property": ["r²SCAN single point with band energies, 3 runs (6 atoms, 486 k-points): from 10 s (bands at 90 k-points) to 22 s (bands at 320 k-points) on 4 vCPUs, summing to 54 s.", "BoltzTraP2, band interpolation and Boltzmann transport, 2 runs (6 atoms): 8 s (7 bands, 216 irreducible k-points) and 10 s (8 bands, 90 irreducible k-points) on 4 vCPUs (AMD EPYC).", "Together these used 4.8 vCPU-minutes."]}}